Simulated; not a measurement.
{"case": "C in place of N at the interface of Pd(001) on GaN(0001)", "method": "The results below are calculated by density functional theory, and not measured. Each follows the name of its functional. The learned potential PET-MAD relaxed 100 starting structures. From its lowest and displacements of the best, r²SCAN in our DFT code (PAW, 500 eV, Gaussian smearing of 0.1 eV) relaxed 19 to 0.02 eV/Å on a shifted 4×2 k-mesh, and gave the listed sites' values on 7×4. The slab has a dipole correction. Its two ends are held, at the distance that PET-MAD's relaxation or else the clean cell gave, unless r²SCAN's stress across it was over 0.3 GPa and so reset that. HSE06, also in our DFT code, ran on the whole cell at r²SCAN's structures. Its value is its difference from r²SCAN on 2×2, added to r²SCAN's. Taking that on 2×2 with another shift instead moves the energies and shifts that are given by up to 0.08 eV. For 4 of HSE06's sites our DFT code warned that a state with a gap or unpaired electrons might lie lower, which wasn't pursued. Band edges are the bulk crystal's in the same functional, placed in the cell by the potential at its atoms. For the lower density, only each region's lowest site, and any undistorted rival of a distorted one, were relaxed again by r²SCAN in a wider cell, with spin where they had it and values on 3×3. The meshes leave a change of under about 0.03 eV between the densities unresolved. A site has spin only where a moment is given. Nothing has spin–orbit coupling.", "check_against_measurements": "Too few measurements were found to check this method on compounds: r²SCAN missed 5 measured shifts of the barrier, all but one by hydrogen at an unknown density, by 0.06 eV (root mean square), against 0.14 eV for guessing no change. At contacts on Si and Ge the same method failed its checks of both segregation energies and shifts. No measurement tested a segregation or partition energy at a contact on a compound, which site is lowest, the barriers themselves, or any value in HSE06 or at the lower density.", "numerical_checks": "In 24 cases at contacts, r²SCAN single points in VASP came within 0.08 eV of our DFT code's for one segregation energy each and any shift, and a finer k-mesh moved those by up to 0.04 eV. A longer search found no lower site for that energy but for a form of Se in Si that only a dense sheet can take. A slab thinner by a fifth moved four dopants' energies at one contact by up to 0.07 eV from the semiconductor's interior and 0.13 eV from the metal's.", "limits": "This is one ordered interface at 0 K, with one dopant atom in each cell. It has no steps, dislocations, vacancies, clusters or second phases, which can dominate a real sample, and nothing tests whether so much of the dopant would dissolve.", "interface": "Calculated figures here are r²SCAN's, unless another method is named. Pd (fcc, space group Fm-3m, with a = 3.91 Å before straining) is laid with its (001) face on GaN(0001), and its [1 1 0] direction along the semiconductor's [−2 1 1 0]. The semiconductor has r²SCAN's own lattice, and the contact is strained to fit it, by +2.5% along that direction and −0.3% across it, with a shear strain of 3.2%. This orientation was picked because it fits a small cell, and needn't be the one in which a real film grows. The GaN ends in a plane of 8 Ga. The next plane has 9 Pd, and the one over it 9 Pd. The bonds from the semiconductor to the contact, up to 1.2 times the sum of the covalent radii, are 21 Ga–Pd of 2.52 to 3.09 Å. The slab has 24 Å of the semiconductor under 15 Å of the contact. The contact's far face is held on the strained crystal's sites, and is bare. The clean slab is calculated without spin, though r²SCAN would give the contact moments of up to 0.4 μB an atom, which the real metal lacks. Hydrogen closes 6 of the 8 bonds of the semiconductor's far face, and lone pairs fill the rest. A thick or doped crystal would screen the semiconductor's polarisation, but this slab doesn't, so an electron's energy falls by 0.035 eV for each Å of depth. The learned potential PET-MAD searched over where the contact begins and how the two lie, with single atoms of Pd added or removed, and r²SCAN relaxed 3 of its lowest structures. The lowest of those was taken. Short anneals with that potential then found no lower arrangement of the same atoms. The search may have missed a lower structure, and kept only abrupt ones, so any mixing or further reaction of the two crystals is left out. The structure wasn't compared with a measured one.", "definitions": "The segregation energy is that of the cell with C on the lowest site found at the interface, less that with it on the lowest found in one side's interior, both in place of N. It is negative where the dopant prefers the interface, which reaches from about 4.6 Å under the boundary to 4.0 Å over it. The boundary is the height at which GaN, below, meets Pd. The energies in sites count from that lowest site at the interface. Every cell is neutral and has one dopant, so in an interior too the dopants form a sheet. Its carriers can pass to the other side, 1 to 2 nm away, so that reference isn't a bulk crystal's at a set Fermi level. The shift is the doped cell's barrier for electrons less the clean cell's, from the electrostatic potential at the deep atoms of each side, so that it includes any band bending in the first 1 to 2 nm. The barrier for holes changes by as much the other way. A barrier lies between the Fermi level and a band edge of bulk GaN, and is negative where the Fermi level is in that band. It wasn't tried in place of Ga or Pd or as an interstitial, where it may lie lower.", "warnings": ["HSE06 had a coarse k-mesh here, on which other contacts' shifts were up to about 0.1 eV off.", "Inside GaN the dopant trades some charge with Pd, which lowers that reference by an amount that depends on its depth and density.", "Some of these results are doubtful; see the notes after them."], "dopant_density_in_1e14_per_cm2": 1.42, "segregation_energy_eV": {"from the interior of GaN": {"r2SCAN": -1.07, "HSE06": -1.37}}, "electron_barrier_shift_eV": {"r2SCAN": -0.02, "HSE06": -0.02}, "lowest_site_at_the_interface": {"relaxed_in": "r2SCAN", "place": "the second atomic layer of GaN", "sort": "in place of N", "height_over_the_boundary_A": -1.5, "neighbours": "4 Ga at 1.96 to 2.10 Å and 1 Pd at 2.39 Å", "replaces_atom": 159}, "barriers_eV": {"r2SCAN": {"clean": {"for electrons": 1.34, "for holes": 1.01}, "doped": {"for electrons": 1.32, "for holes": 1.03}}, "HSE06": {"clean": {"for electrons": 1.81, "for holes": 1.38}, "doped": {"for electrons": 1.79, "for holes": 1.4}}}, "at_a_lower_density_in_r2SCAN": {"dopant_density_in_1e14_per_cm2": 0.71, "segregation_energy_eV": {"from the interior of GaN": -0.88}, "electron_barrier_shift_eV": -0.01, "neighbours_at_the_interface": "4 Ga at 1.97 to 2.10 Å and 1 Pd at 2.38 Å"}, "sites": [{"relaxed_in": "r2SCAN", "place": "the interior of GaN", "sort": "in place of N", "height_over_the_boundary_A": -12.1, "neighbours": "4 Ga at 1.93 to 1.95 Å", "replaces_atom": 74, "counts_as_the_interface": false, "energy_eV": {"r2SCAN": 1.07, "HSE06": 1.37}, "raises_the_upper_ends_levels_against_the_lowers_by_eV": {"r2SCAN": -1.26}}, {"relaxed_in": "r2SCAN", "place": "the sixth atomic layer of GaN", "sort": "in place of N", "height_over_the_boundary_A": -6.9, "neighbours": "4 Ga at 1.92 to 1.95 Å", "replaces_atom": 132, "counts_as_the_interface": false, "energy_eV": {"r2SCAN": 0.94}, "raises_the_upper_ends_levels_against_the_lowers_by_eV": {"r2SCAN": -0.91}}, {"relaxed_in": "r2SCAN", "place": "the fourth atomic layer of GaN", "sort": "in place of N", "height_over_the_boundary_A": -4.3, "neighbours": "4 Ga at 1.92 to 1.96 Å", "replaces_atom": 152, "counts_as_the_interface": true, "energy_eV": {"r2SCAN": 0.71, "HSE06": 0.85}, "electron_barrier_shift_eV": {"r2SCAN": 0.5, "HSE06": 0.62}}, {"relaxed_in": "r2SCAN", "place": "the second atomic layer of GaN", "sort": "in place of N", "height_over_the_boundary_A": -1.5, "neighbours": "4 Ga at 1.95 to 2.09 Å and 1 Pd at 2.47 Å", "replaces_atom": 135, "counts_as_the_interface": true, "energy_eV": {"r2SCAN": 0.13}, "electron_barrier_shift_eV": {"r2SCAN": -0.01}}, {"relaxed_in": "r2SCAN", "place": "the second atomic layer of GaN", "sort": "in place of N", "height_over_the_boundary_A": -1.5, "neighbours": "4 Ga at 1.96 to 2.10 Å and 1 Pd at 2.41 Å", "replaces_atom": 129, "counts_as_the_interface": true, "energy_eV": {"r2SCAN": 0.04, "HSE06": 0.05}, "electron_barrier_shift_eV": {"r2SCAN": -0.01, "HSE06": -0.02}}, {"relaxed_in": "r2SCAN", "place": "the second atomic layer of GaN", "sort": "in place of N", "height_over_the_boundary_A": -1.5, "neighbours": "4 Ga at 1.95 to 2.10 Å and 1 Pd at 2.44 Å", "replaces_atom": 147, "counts_as_the_interface": true, "energy_eV": {"r2SCAN": 0.14}, "electron_barrier_shift_eV": {"r2SCAN": -0.02}}, {"relaxed_in": "r2SCAN", "place": "the second atomic layer of GaN", "sort": "in place of N", "height_over_the_boundary_A": -1.5, "neighbours": "4 Ga at 1.96 to 2.10 Å and 1 Pd at 2.39 Å", "replaces_atom": 159, "counts_as_the_interface": true, "energy_eV": {"r2SCAN": 0.0, "HSE06": 0.0}, "electron_barrier_shift_eV": {"r2SCAN": -0.02, "HSE06": -0.02}}], "change_in_an_electrons_potential_energy": {"about": "In r²SCAN, with the dopant on that lowest site: the median over the other atoms in slices of 4 Å, against the deep atoms of GaN.", "height_over_the_boundary_A": [-25, -22, -18, -14, -10, -6, -2, 2, 6, 10, 14, 16], "eV": [0.0, 0.0, 0.0, 0.0, 0.0, 0.01, 0.04, 0.02, 0.02, 0.02, 0.02, 0.02]}, "structures": {"about": "Cartesian positions in Å, both relaxed in r²SCAN. The doped one has the lowest site at the interface, and began from PET-MAD's relaxed structure. Atoms count from 1.", "cell": [[-6.3657, 0.0, 0.0], [3.1829, -11.0258, 0.0], [0.0, 0.0, 55.5548]], "boundary_z": 32.58, "held_atoms": [1, 2, 9, 10, 17, 18, 25, 26, 33, 34, 41, 42, 49, 50, 57, 58, 65, 66, 67, 68, 69, 70, 198, 199, 204, 205, 210, 211, 216, 217, 222, 223, 228, 229, 234, 235, 240, 241, 246, 247], "clean": ["Ga -1.651 -8.303 8.101", "N -3.171 -9.187 7.460", "Ga -1.584 -8.268 13.301", "N -1.573 -8.263 10.058", "Ga -3.173 -9.185 10.696", "N -3.174 -9.185 12.648", "N -1.584 -8.268 15.247", "Ga -3.175 -9.187 15.895", "Ga -3.171 -5.426 8.103", "N 1.604 -6.429 7.519", "Ga -3.174 -5.508 13.301", "N -3.172 -5.521 10.059", "Ga 1.606 -6.434 10.714", "N 1.600 -6.429 12.657", "N -3.175 -5.511 15.247", "Ga 1.600 -6.430 15.895", "Ga -4.698 -2.791 8.101", "N 0.012 -3.673 7.520", "Ga -4.763 -2.756 13.301", "N -4.770 -2.750 10.058", "Ga 0.010 -3.662 10.713", "N 0.009 -3.674 12.657", "N -4.766 -2.755 15.247", "Ga 0.008 -3.673 15.895", "Ga 1.675 -8.303 8.100", "N 0.012 -9.180 7.522", "Ga 1.602 -8.268 13.301", "N 1.594 -8.263 10.057", "Ga 0.010 -9.176 10.714", "N 0.009 -9.187 12.657", "N 1.600 -8.268 15.247", "Ga 0.008 -9.186 15.895", "Ga 0.012 -5.518 8.144", "N -1.581 -6.430 7.519", "Ga 0.009 -5.511 13.305", "N 0.010 -5.507 10.061", "Ga -1.585 -6.434 10.714", "N -1.581 -6.429 12.657", "N 0.008 -5.511 15.249", "Ga -1.584 -6.430 15.895", "Ga -1.644 -2.791 8.101", "N -3.171 -3.669 7.463", "Ga -1.584 -2.756 13.301", "N -1.575 -2.750 10.059", "Ga -3.173 -3.673 10.697", "N -3.174 -3.673 12.649", "N -1.584 -2.755 15.247", "Ga -3.175 -3.674 15.895", "Ga 0.012 -11.021 8.145", "N -4.764 -0.917 7.519", "Ga 0.009 -11.024 13.304", "N 0.010 -11.023 10.062", "Ga -4.772 -0.921 10.714", "N -4.764 -0.916 12.657", "N 0.008 -11.024 15.249", "Ga -4.767 -0.917 15.895", "Ga -3.171 -10.947 8.100", "N -1.578 -0.917 7.519", "Ga -3.174 -11.021 13.301", "N -6.355 -0.004 10.058", "Ga -1.573 -0.921 10.714", "N -1.583 -0.916 12.657", "N -3.175 -11.024 15.247", "Ga -1.583 -0.917 15.895", "H 1.619 -6.418 6.500", "H 0.011 -3.691 6.502", "H 0.011 -9.200 6.503", "H -1.595 -6.419 6.500", "H -4.747 -0.907 6.501", "H -1.595 -0.907 6.501", "Ga -1.585 -8.269 18.488", "N -3.176 -9.187 17.840", "Ga -1.587 -8.270 23.672", "N -1.586 -8.269 20.433", "Ga -3.178 -9.188 21.081", "N -3.179 -9.189 23.026", "Ga -3.176 -5.512 18.488", "N 1.598 -6.431 17.840", "Ga -3.178 -5.513 23.673", "N -3.178 -5.513 20.433", "Ga 1.597 -6.432 21.081", "N 1.596 -6.432 23.026", "Ga -4.768 -2.756 18.488", "N 0.007 -3.674 17.840", "Ga -4.770 -2.757 23.674", "N -4.769 -2.756 20.433", "Ga 0.006 -3.675 21.081", "N 0.004 -3.676 23.026", "Ga 1.598 -8.268 18.488", "N 0.007 -9.187 17.840", "Ga 1.595 -8.270 23.674", "N 1.597 -8.269 20.433", "Ga 0.006 -9.188 21.080", "N 0.005 -9.188 23.025", "Ga 0.007 -5.512 18.487", "N -1.585 -6.431 17.840", "Ga 0.004 -5.513 23.673", "N 0.006 -5.513 20.433", "Ga -1.586 -6.431 21.080", "N -1.587 -6.432 23.025", "Ga -1.585 -2.756 18.488", "N -3.176 -3.674 17.841", "Ga -1.588 -2.757 23.672", "N -1.586 -2.756 20.433", "Ga -3.178 -3.675 21.080", "N -3.179 -3.676 23.026", "Ga 0.007 -11.025 18.487", "N -4.768 -0.918 17.840", "Ga 0.004 -11.026 23.672", "N 0.005 -11.026 20.433", "Ga -4.769 -0.919 21.080", "N -4.770 -0.919 23.026", "Ga -3.176 -11.025 18.488", "N -1.585 -0.918 17.840", "Ga -3.179 -11.026 23.675", "N -3.177 -11.025 20.433", "Ga -1.586 -0.919 21.080", "N -1.587 -0.919 23.026", "Ga -1.583 -8.270 28.875", "N -1.588 -8.270 25.616", "Ga -3.177 -9.188 26.267", "N -3.176 -9.187 28.213", "N -1.572 -8.263 30.833", "Ga -3.195 -9.195 31.464", "Ga -3.177 -5.516 28.865", "N -3.179 -5.514 25.618", "Ga 1.595 -6.431 26.265", "N 1.595 -6.431 28.211", "N -3.171 -5.505 30.819", "Ga 1.585 -6.441 31.477", "Ga -4.774 -2.761 28.853", "N -4.771 -2.758 25.620", "Ga 0.001 -3.675 26.265", "N -0.002 -3.675 28.210", "N -4.773 -2.749 30.799", "Ga 0.002 -3.680 31.515", "Ga 1.589 -8.273 28.848", "N 1.594 -8.271 25.621", "Ga 0.001 -9.191 26.266", "N -0.002 -9.193 28.211", "N 1.596 -8.271 30.784", "Ga 0.023 -9.182 31.583", "Ga -0.002 -5.514 28.856", "N 0.002 -5.514 25.619", "Ga -1.589 -6.435 26.267", "N -1.591 -6.437 28.213", "N 0.009 -5.517 30.797", "Ga -1.576 -6.430 31.560", "Ga -1.590 -2.755 28.868", "N -1.590 -2.757 25.617", "Ga -3.179 -3.677 26.268", "N -3.179 -3.679 28.215", "N -1.579 -2.757 30.817", "Ga -3.187 -3.674 31.514", "Ga 0.005 -11.024 28.876", "N 0.003 -11.026 25.616", "Ga -4.769 -0.919 26.267", "N -4.767 -0.919 28.214", "N 0.017 -11.022 30.832", "Ga -4.788 -0.921 31.478", "Ga -6.368 -0.005 28.847", "N -3.180 -11.027 25.621", "Ga -1.591 -0.920 26.265", "N -1.595 -0.921 28.210", "N -3.184 -11.022 30.786", "Ga -1.578 -0.914 31.561", "Pd 1.801 -9.853 33.587", "Pd -2.600 -10.452 35.563", "Pd -3.825 -0.038 37.519", "Pd -2.052 -8.637 33.638", "Pd -0.114 -9.221 35.594", "Pd 1.839 -9.832 37.515", "Pd 0.381 -7.385 33.591", "Pd -4.011 -8.010 35.554", "Pd -2.058 -8.615 37.516", "Pd 0.058 -1.286 33.605", "Pd -4.365 -1.871 35.570", "Pd -2.408 -2.487 37.518", "Pd -3.832 -0.032 33.640", "Pd -1.880 -0.648 35.591", "Pd 0.071 -1.260 37.513", "Pd -4.871 -3.747 33.615", "Pd -2.947 -4.319 35.577", "Pd -0.991 -4.935 37.515", "Pd -2.424 -2.462 33.631", "Pd -0.463 -3.106 35.576", "Pd -4.882 -3.715 37.511", "Pd -3.452 -6.202 33.625", "Pd -1.529 -6.770 35.588", "Pd 0.424 -7.382 37.515", "Pd -1.019 -4.915 33.615", "Pd 0.950 -5.563 35.559", "Pd -3.471 -6.166 37.511", "Pd -1.874 -0.652 39.434", "Pd 0.071 -1.266 41.363", "Pd -4.347 -1.881 43.294", "Pd -2.399 -2.497 45.216", "Pd -0.452 -3.114 47.128", "Pd -4.872 -3.726 49.055", "Pd -2.584 -10.451 39.438", "Pd -3.818 -0.041 41.363", "Pd -1.871 -0.657 43.293", "Pd 0.076 -1.272 45.216", "Pd -4.342 -1.889 47.128", "Pd -2.397 -2.501 49.055", "Pd -0.107 -9.225 39.434", "Pd 1.839 -9.841 41.363", "Pd -2.579 -10.457 43.294", "Pd -3.813 -0.047 45.216", "Pd -1.866 -0.663 47.128", "Pd 0.079 -1.276 49.055", "Pd -0.458 -3.104 39.434", "Pd -4.880 -3.716 41.364", "Pd -2.933 -4.331 43.294", "Pd -0.985 -4.948 45.216", "Pd 0.963 -5.564 47.128", "Pd -3.458 -6.176 49.055", "Pd -4.353 -1.876 39.437", "Pd -2.403 -2.492 41.363", "Pd -0.456 -3.107 43.293", "Pd -4.875 -3.722 45.216", "Pd -2.927 -4.339 47.128", "Pd -0.982 -4.951 49.055", "Pd 0.956 -5.554 39.437", "Pd -3.465 -6.166 41.364", "Pd -1.518 -6.781 43.294", "Pd 0.430 -7.398 45.216", "Pd -3.988 -8.014 47.128", "Pd -2.043 -8.627 49.055", "Pd -2.939 -4.325 39.434", "Pd -0.990 -4.941 41.363", "Pd 0.958 -5.557 43.294", "Pd -3.460 -6.173 45.217", "Pd -1.513 -6.789 47.128", "Pd 0.433 -7.402 49.055", "Pd -3.997 -8.002 39.439", "Pd -2.049 -8.616 41.364", "Pd -0.103 -9.232 43.293", "Pd 1.844 -9.848 45.216", "Pd -2.574 -10.464 47.128", "Pd -3.811 -0.051 49.055", "Pd -1.524 -6.774 39.433", "Pd 0.425 -7.391 41.363", "Pd -3.993 -8.007 43.294", "Pd -2.045 -8.623 45.217", "Pd -0.098 -9.239 47.128", "Pd 1.847 -9.852 49.055"], "doped": ["Ga -1.651 -8.303 8.120", "N -3.171 -9.187 7.480", "Ga -1.591 -8.264 13.321", "N -1.576 -8.260 10.077", "Ga -3.176 -9.183 10.715", "N -3.180 -9.181 12.668", "N -1.593 -8.262 15.267", "Ga -3.185 -9.181 15.915", "Ga -3.171 -5.426 8.122", "N 1.604 -6.429 7.538", "Ga -3.180 -5.504 13.321", "N -3.176 -5.519 10.079", "Ga 1.603 -6.432 10.734", "N 1.593 -6.425 12.677", "N -3.185 -5.505 15.267", "Ga 1.590 -6.424 15.915", "Ga -4.698 -2.791 8.120", "N 0.012 -3.673 7.540", "Ga -4.770 -2.751 13.321", "N -4.773 -2.748 10.078", "Ga 0.007 -3.659 10.733", "N 0.003 -3.670 12.677", "N -4.776 -2.749 15.267", "Ga -0.002 -3.667 15.915", "Ga 1.675 -8.303 8.120", "N 0.012 -9.180 7.541", "Ga 1.596 -8.264 13.321", "N 1.591 -8.260 10.077", "Ga 0.007 -9.173 10.734", "N 0.003 -9.183 12.677", "N 1.590 -8.262 15.267", "Ga -0.002 -9.180 15.915", "Ga 0.012 -5.518 8.163", "N -1.581 -6.430 7.538", "Ga 0.002 -5.507 13.325", "N 0.007 -5.505 10.080", "Ga -1.589 -6.432 10.734", "N -1.588 -6.425 12.677", "N -0.002 -5.505 15.270", "Ga -1.594 -6.424 15.915", "Ga -1.644 -2.791 8.121", "N -3.171 -3.669 7.483", "Ga -1.591 -2.751 13.321", "N -1.578 -2.748 10.078", "Ga -3.176 -3.671 10.716", "N -3.180 -3.669 12.669", "N -1.594 -2.749 15.267", "Ga -3.185 -3.667 15.916", "Ga 0.012 -11.021 8.165", "N -4.764 -0.917 7.539", "Ga 0.002 -11.020 13.324", "N 0.007 -11.021 10.082", "Ga -4.776 -0.919 10.734", "N -4.771 -0.912 12.677", "N -0.002 -11.018 15.269", "Ga -4.777 -0.911 15.915", "Ga -3.171 -10.947 8.120", "N -1.578 -0.917 7.539", "Ga -3.180 -11.017 13.321", "N -6.359 -0.002 10.078", "Ga -1.576 -0.919 10.734", "N -1.589 -0.912 12.677", "N -3.185 -11.018 15.267", "Ga -1.593 -0.911 15.915", "H 1.619 -6.418 6.519", "H 0.011 -3.691 6.521", "H 0.011 -9.200 6.522", "H -1.595 -6.419 6.520", "H -4.747 -0.907 6.520", "H -1.595 -0.907 6.520", "Ga -1.599 -8.261 18.509", "N -3.190 -9.180 17.861", "Ga -1.607 -8.259 23.696", "N -1.604 -8.260 20.454", "Ga -3.196 -9.179 21.105", "N -3.200 -9.178 23.053", "Ga -3.190 -5.504 18.508", "N 1.585 -6.423 17.861", "Ga -3.200 -5.501 23.688", "N -3.195 -5.502 20.453", "Ga 1.579 -6.422 21.100", "N 1.574 -6.422 23.045", "Ga -4.782 -2.747 18.508", "N -0.007 -3.666 17.861", "Ga -4.792 -2.742 23.695", "N -4.786 -2.745 20.454", "Ga -0.012 -3.664 21.101", "N -0.018 -3.662 23.046", "Ga 1.584 -8.261 18.509", "N -0.007 -9.179 17.861", "Ga 1.571 -8.260 23.698", "N 1.580 -8.260 20.454", "Ga -0.012 -9.178 21.101", "N -0.017 -9.177 23.046", "Ga -0.007 -5.504 18.508", "N -1.598 -6.423 17.861", "Ga -0.018 -5.501 23.687", "N -0.012 -5.502 20.453", "Ga -1.604 -6.422 21.099", "N -1.609 -6.422 23.044", "Ga -1.598 -2.747 18.508", "N -3.189 -3.666 17.861", "Ga -1.611 -2.741 23.693", "N -1.603 -2.745 20.454", "Ga -3.195 -3.664 21.100", "N -3.201 -3.662 23.045", "Ga -0.007 -11.017 18.508", "N -4.781 -0.910 17.861", "Ga -0.019 -11.013 23.696", "N -0.013 -11.016 20.454", "Ga -4.788 -0.907 21.103", "N -4.793 -0.905 23.049", "Ga -3.190 -11.017 18.509", "N -1.598 -0.910 17.861", "Ga -3.202 -11.016 23.705", "N -3.195 -11.015 20.455", "Ga -1.604 -0.907 21.102", "N -1.610 -0.904 23.048", "Ga -1.618 -8.245 28.887", "N -1.609 -8.260 25.642", "Ga -3.204 -9.172 26.286", "N -3.207 -9.167 28.229", "N -1.623 -8.201 30.837", "Ga -3.212 -9.174 31.473", "Ga -3.206 -5.498 28.872", "N -3.204 -5.501 25.631", "Ga 1.568 -6.416 26.278", "N 1.566 -6.412 28.219", "N -3.198 -5.466 30.819", "Ga 1.579 -6.400 31.500", "Ga -4.808 -2.758 28.852", "N -4.797 -2.739 25.642", "Ga -0.027 -3.661 26.274", "N -0.035 -3.664 28.213", "N -4.823 -2.779 30.789", "Ga -0.022 -3.698 31.539", "Ga 1.563 -8.248 28.867", "N 1.563 -8.260 25.645", "Ga -0.025 -9.184 26.307", "N -0.031 -9.188 28.261", "N 1.596 -8.216 30.800", "Ga -0.005 -9.070 31.559", "Ga -0.029 -5.500 28.869", "N -0.023 -5.499 25.630", "Ga -1.614 -6.419 26.279", "N -1.618 -6.417 28.221", "N -0.015 -5.518 30.809", "Ga -1.618 -6.387 31.562", "Ga -1.617 -2.746 28.883", "N -1.617 -2.737 25.638", "Ga -3.204 -3.663 26.279", "N -3.206 -3.663 28.223", "N -1.587 -2.774 30.828", "Ga -3.216 -3.646 31.510", "Ga -0.037 -11.009 28.999", "N -0.026 -11.011 25.641", "Ga -4.791 -0.902 26.302", "N -4.795 -0.901 28.253", "C -0.021 -10.996 31.104", "Ga -4.882 -0.957 31.419", "Ga -6.409 0.015 28.854", "N -3.209 -11.017 25.655", "Ga -1.629 -0.903 26.303", "N -1.648 -0.901 28.255", "N -3.223 -10.998 30.781", "Ga -1.558 -0.937 31.561", "Pd 1.935 -9.839 33.630", "Pd -2.483 -10.489 35.529", "Pd -3.752 -0.065 37.515", "Pd -1.958 -8.626 33.635", "Pd -0.038 -9.283 35.567", "Pd 1.910 -9.871 37.502", "Pd 0.476 -7.408 33.618", "Pd -3.927 -8.034 35.579", "Pd -1.985 -8.658 37.510", "Pd 0.120 -1.315 33.597", "Pd -4.269 -1.860 35.525", "Pd -2.337 -2.497 37.508", "Pd -3.682 -0.050 33.441", "Pd -1.806 -0.671 35.566", "Pd 0.150 -1.275 37.496", "Pd -4.811 -3.774 33.621", "Pd -2.873 -4.348 35.597", "Pd -0.919 -4.957 37.520", "Pd -2.330 -2.552 33.647", "Pd -0.374 -3.128 35.584", "Pd -4.810 -3.717 37.511", "Pd -3.385 -6.216 33.641", "Pd -1.450 -6.805 35.605", "Pd 0.491 -7.426 37.514", "Pd -0.935 -4.970 33.644", "Pd 1.028 -5.584 35.589", "Pd -3.403 -6.191 37.517", "Pd -1.811 -0.671 39.432", "Pd 0.120 -1.282 41.367", "Pd -4.317 -1.895 43.294", "Pd -2.385 -2.504 45.216", "Pd -0.452 -3.114 47.128", "Pd -4.872 -3.726 49.055", "Pd -2.525 -10.478 39.439", "Pd -3.772 -0.058 41.369", "Pd -1.842 -0.669 43.295", "Pd 0.090 -1.279 45.217", "Pd -4.342 -1.889 47.128", "Pd -2.397 -2.501 49.055", "Pd -0.052 -9.254 39.436", "Pd 1.881 -9.859 41.366", "Pd -2.550 -10.467 43.296", "Pd -3.800 -0.053 45.217", "Pd -1.866 -0.663 47.128", "Pd 0.079 -1.276 49.055", "Pd -0.396 -3.113 39.430", "Pd -4.833 -3.733 41.359", "Pd -2.902 -4.343 43.290", "Pd -0.971 -4.954 45.215", "Pd 0.963 -5.564 47.128", "Pd -3.458 -6.176 49.055", "Pd -4.290 -1.890 39.438", "Pd -2.356 -2.506 41.361", "Pd -0.426 -3.120 43.292", "Pd -4.860 -3.730 45.215", "Pd -2.927 -4.339 47.128", "Pd -0.982 -4.951 49.055", "Pd 1.014 -5.575 39.432", "Pd -3.421 -6.184 41.355", "Pd -1.492 -6.791 43.290", "Pd 0.442 -7.401 45.215", "Pd -3.988 -8.014 47.128", "Pd -2.043 -8.627 49.055", "Pd -2.876 -4.339 39.429", "Pd -0.944 -4.958 41.354", "Pd 0.987 -5.569 43.287", "Pd -3.447 -6.178 45.215", "Pd -1.513 -6.789 47.128", "Pd 0.433 -7.402 49.055", "Pd -3.940 -8.035 39.431", "Pd -2.009 -8.635 41.362", "Pd -0.076 -9.240 43.293", "Pd 1.856 -9.853 45.216", "Pd -2.573 -10.464 47.128", "Pd -3.811 -0.051 49.055", "Pd -1.469 -6.802 39.429", "Pd 0.468 -7.409 41.359", "Pd -3.965 -8.017 43.294", "Pd -2.033 -8.628 45.216", "Pd -0.098 -9.239 47.128", "Pd 1.847 -9.852 49.055"]}, "notes_on_the_results": {"warnings": ["The clean cell has a built-in field, so its band edges are followed to the boundary, and in r²SCAN its barriers change by 0.03 eV for each Å by which that is placed differently.", "In r²SCAN a site about halfway to the interior of GaN differs from the like site there by −0.14 eV, so that reference depends on its depth or its neighbours.", "In r²SCAN the segregation energy from GaN changes by +0.19 eV at the lower density, so the main value isn't a lone dopant's.", "With spin, a site in the interior of GaN kept a moment, but the metal turned magnetic too. It is given without spin, and so lies somewhat too high."]}, "run_times": ["r²SCAN relaxation in our DFT code, 20 runs (247 atoms): 915 to 2,497 s each on 16 vCPUs (AMD EPYC).", "search of the dopant's sites with the learned potential PET-MAD (247 atoms): 406 s on 16 vCPUs (Intel Xeon).", "r²SCAN single point in our DFT code, 11 runs (247 atoms): 786 to 1,194 s each on 32 vCPUs (AMD EPYC).", "HSE06 single point in our DFT code, 10 runs (247 atoms): 444 to 702 s each on 60 vCPUs (AMD EPYC, Intel Xeon).", "r²SCAN single point in our DFT code, 10 runs (247 atoms): 270 to 447 s each on 16 vCPUs (AMD EPYC).", "r²SCAN relaxation in our DFT code, 3 runs (494 atoms): 447 to 1,636 s each on 60 vCPUs (AMD EPYC, Intel Xeon).", "r²SCAN single point in our DFT code, 3 runs (494 atoms): 598 to 1,214 s each on 60 vCPUs (AMD EPYC, Intel Xeon).", "run in our DFT code that needed a larger machine (494 atoms): 1,297 s on 60 vCPUs (Intel Xeon).", "r²SCAN band edges of a bulk crystal in our DFT code, 2 runs (4 atoms): 7 to 9 s each on 16 vCPUs (AMD EPYC).", "HSE06 band edges of a bulk crystal in our DFT code (4 atoms): 11 s on 16 vCPUs (AMD EPYC)."]}